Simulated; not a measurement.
{"formula": "Rb2YScTe4", "space_group": "P2/m", "property": "point defect", "of": {"defect": "Rb vacancy", "site": ["Rb", "1a", 0, 0, 0]}, "method": {"name": "r²SCAN+rVV10 supercell at one k-point, searched from several starting structures in PBEsol, corrected for its size, and set against HSE06's band edges", "program": "VASP 6.6.1, with our DFT code for the band edges and the permittivity, and pydefect 0.10.1 for the correction", "known_error": "This sort of defect wasn't checked systematically, but donors' levels deeper than 0.1 eV were 0.4 eV from measured ones on average, and anion vacancies' 0.6 eV, and localised holes were up to 0.8 eV too deep; formation energies were 0.5 eV off for Schottky and Frenkel pairs, nearly all in halides, and a like calculation of neutral oxygen vacancies was 0.8 eV off."}, "notes": ["The remaining notes are on the crystal's structure and ground state.", "The gap in r²SCAN+rVV10 is typically 20 to 30% too narrow, by our tests.", "With spin–orbit coupling a gap in r²SCAN+rVV10 is usually too narrow, so it needn't be nearer the real one than the gap without."], "caution": "Some of these results are doubtful; see the notes after them.", "structure": {"cell": {"a": 7.622, "b": 4.396, "c": 8.789, "beta": 106.77}, "sites": [["Rb", "1a", 0, 0, 0], ["Rb", "1e", 0.5, 0.5, 0], ["Y", "1f", 0, 0.5, 0.5], ["Sc", "1g", 0.5, 0, 0.5], ["Te", "2m", 0.2433, 0, 0.6993], ["Te", "2n", 0.2786, 0.5, 0.306]], "relaxed_in": "r²SCAN+rVV10", "starting_structure": "a calculated one from the Alexandria database"}, "values": {"host_band_gap_eV": 1.76, "stable_charges": [0, -1], "further_charges_may_be_stable": true, "transition_levels": [{"charges": "0/-1", "above_valence_band_eV": 0.1, "below_conduction_band_eV": 1.66}], "formation_energy_with_fermi_level_at_valence_band_top_eV": {"0": 0.71, "-1": 0.81}, "formation_energy_with_fermi_level_in_mid_gap_eV": -0.07, "growth_for_these_energies": {"favours_the_defect": "most", "chemical_potentials_from_elements_at_0_K_eV": {"Rb": -2.21}, "in_equilibrium_with": ["the phases into which the crystal would decompose, in its place", "solid RbScTe₂ (structure by analogy)", "solid RbYTe₂ (structure by analogy)", "solid RbSc₃Te₅ (structure by analogy)", "solid RbYTe₄ (structure by analogy)"]}, "opposite_growth": {"chemical_potentials_from_elements_at_0_K_eV": {"Rb": -0.46}, "in_equilibrium_with": ["the phases into which the crystal would decompose, in its place", "solid RbScTe₂ (structure by analogy)", "solid Rb₂Te from the Materials Project", "solid Sc₂Te from the Materials Project"], "adds_to_formation_energy_eV": 1.75}, "unpaired_electrons": {"0": 1, "-1": 0}}, "ground_state": {"method": "r²SCAN+rVV10", "program": "our DFT code", "energy_above_hull_meV_per_atom": 8, "magnetic_order": "none"}, "notes_on_the_results": {"notes": ["Charges from +1 to −1 were calculated, in a supercell of 48 atoms whose images lie 9.8 Å apart. There, at one mean-value k-point, away from Γ, VASP relaxed six defect structures with PBEsol, and then, with r²SCAN+rVV10, the best at each charge that the defect held. A relaxation stops, often at its first step in the second functional, once it is predicted to gain under 4 meV more in the first or 8 meV in the second, and that gain is counted. One that runs out of steps may have up to 50 meV left. The size correction (after Kumagai and Oba) uses a static permittivity of 7.7 to 15.2 by axis. Of two sites it is on the one that is lowest at a charge of −1, by 0.02 eV in PBEsol. Its other charges were started only there, and on another site its levels may differ.", "Aligned by the mean electrostatic potential, HSE06's valence-band top lies 0.20 eV below r²SCAN+rVV10's, and its conduction-band bottom 0.25 eV above r²SCAN+rVV10's, whose gap is 1.31 eV with the supercell's settings. These values leave out spin–orbit coupling, which narrows the ground state's gap by 0.29 eV. Unless it is said below, a deep level stays put while those edges move, so its depth changes by that edge's shift.", "At the level (0/−1) the hole is localised on a pair of Te that were 4.02 Å apart, though it is at the point of spreading. Its energy is taken from the orbital that it empties, in the distorted cell with that orbital filled, since r²SCAN would spread it out, and moves with the valence-band top from r²SCAN to HSE06. It isn't known whether the defect can turn positive, since no starting structure put a second hole into the first one's distortion.", "At a charge of −1, its 6 nearest Te (at first 3.64 Å away) move by under 0.05 Å on average, and its 6 nearest Rb (at first 4.40 Å away) move about 0.15 Å inwards. At a charge of 0 the defect has the localised hole. It is shared by two Te, which close from 4.02 to 3.42 Å and hold 31% of its orbital each.", "These energies put the crystal 8 meV per atom above its competing phases of other formulas, which is within the functional's error, so it is taken as level with them, which narrows the chemical potentials' range or fixes them.", "These further numbers aren't settled. The distortion that traps the hole costs 0.76 eV, so that its light would peak at 0.90 eV.", "With the Fermi level less than 0.95 eV below the conduction-band bottom its energy is below zero, so it would form until it had pushed the Fermi level back."]}, "run_times": {"this_property": ["Our DFT code, r²SCAN single point, 2 runs (8 atoms): 12 s (36 k-points) and 16 s (140 k-points) on 4 vCPUs (Intel Xeon).", "Our DFT code, r²SCAN single point with band energies (8 atoms, 36 k-points, bands at 96 k-points): 5 s on 16 vCPUs (AMD EPYC).", "Our DFT code, r²SCAN single point with band energies, 2 runs (8 atoms): 12 s (36 k-points, bands at 21 k-points) and 15 s (72 k-points, bands at 4 k-points) on 4 vCPUs (Intel Xeon).", "Our DFT code, HSE06 single point with band energies (8 atoms, 48 k-points, bands at 2 k-points): 2.4 min on 16 vCPUs (Intel Xeon).", "Our DFT code, r²SCAN DFPT Γ-point phonons, permittivity and Born charges with their ground state (8 atoms, 80 k-points, further k-points of its own for the field's response): 43 s on 16 vCPUs (AMD EPYC).", "pydefect, finite-size charge corrections, 8 runs: 2 to 5 s each on 4 vCPUs (AMD EPYC), summing to 27 s.", "Its runs, timed or not, include those on the perfect crystal, and any on an element, but not those behind its hull of competing phases."]}}